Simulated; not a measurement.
{"formula": "La8Sn5Bi", "space_group": "I-4", "property": "orbital make-up of the electronic states", "method": {"name": "r²SCAN, with Löwdin's projections of the states", "program": "our DFT code", "known_error": "In our tests on 61 crystals, our DFT code and VASP agreed within 0.05 eV on a centre and 1 point on a share nine times in ten, but another choice of orbitals often changes a share by 10 to 60% of itself, and typically moves a centre by 0.1 eV, or by 0.3 for an early metal's d and 0.7 for a metal's p."}, "notes": ["Our DFT code projects the states on free atoms' orbitals, made orthogonal by Löwdin's method, and our own script averages over energy, so counts and shares are approximate.", "A shell's centre is the mean energy of the middle 80% of its filled states, over all its element's atoms, and its marks are the means around their 10% and 90% points. Its count includes its share of the bonds, so a formally empty shell has one too.", "Energies are from the Fermi level, and states are counted down to −12 eV, or −17 for La 5d, Sn 5s, Sn 5p, Bi 6s and Bi 6p. A shell may have gaps between its marks, so its centre is a mean and needn't be a level. Weight in a distant band can pull a mark far out, and the centre too.", "Densities of states are of both spins, and are converged to about 5%, except beside narrow peaks and in dips. Those at the Fermi level are averaged over about 0.1 eV, so beside a steep edge they take in its tail.", "The rest of the states lies in shells that aren't named, such as most elements' outer s, or in no orbital, as between the atoms. Most metals' empty p shells aren't projected on, so their neighbours' counts and shares take in part of that weight.", "The d shell of La is wide enough to take in part of the neighbours' states, so its weight in the filled states and at the Fermi level can be too high.", "The f shell of La is empty in the free atom, so its count is mixed in from other states, and its weight in the filled states and at the Fermi level depends much on the projection.", "These states are calculated without spin–orbit coupling, which would split Bi 6p and Sn 5p."], "values": {"filled_shells": {"La 5d": {"electrons_per_atom": 2.0, "centre_eV": -1.9, "lower_mark_eV": null, "upper_mark_eV": -0.6}, "La 4f": {"electrons_per_atom": 0.1, "centre_eV": -1.33, "lower_mark_eV": -3.6, "upper_mark_eV": -0.6}, "Sn 5s": {"electrons_per_atom": 1.4, "centre_eV": -6.99, "lower_mark_eV": -7.4, "upper_mark_eV": -6.3}, "Sn 5p": {"electrons_per_atom": 3.0, "centre_eV": -1.61, "lower_mark_eV": -2.7, "upper_mark_eV": -0.8}, "Bi 6s": {"electrons_per_atom": 1.6, "centre_eV": -10.93, "lower_mark_eV": -11.0, "upper_mark_eV": -10.7}, "Bi 6p": {"electrons_per_atom": 3.6, "centre_eV": -2.52, "lower_mark_eV": -3.1, "upper_mark_eV": -1.4}}, "states_at_the_fermi_level_per_eV_per_atom": 0.87, "mean_states_per_eV_per_atom_in_ranges_from_the_fermi_level": {"−1.5 to 0 eV": 0.73, "−0.3 to 0 eV": 0.24, "0 to 0.3 eV": 1.16, "0 to 1.5 eV": 1.48}, "shares_at_the_fermi_level_percent": {"La 5d": 85, "La 4f": 5, "Sn 5p": 4, "Bi 6p": 1, "the rest": 5}, "states_at_the_fermi_level_per_eV_per_atom_of_its_element": {"La 5d": 1.3, "La 4f": 0.08, "Sn 5s": 0.01, "Sn 5p": 0.1, "Bi 6s": 0.009, "Bi 6p": 0.07}}, "structure": {"cell": {"a": 9.852, "c": 9.848}, "sites": [["La", "8g", 0.07, 0.3179, 0.9412], ["La", "8g", 0.0711, 0.1769, 0.3059], ["Sn", "2a", 0, 0, 0], ["Sn", "8g", 0.1259, 0.2496, 0.6237], ["Bi", "2c", 0, 0.5, 0.25]], "relaxed_in": "r²SCAN", "starting_structure": "a calculated one from the Alexandria database"}, "ground_state": {"method": "r²SCAN", "program": "our DFT code", "energy_above_hull_meV_per_atom": 2, "magnetic_order": "none"}, "notes_on_the_results": {"notes": ["Part of La 5d lies far down, among the s bands, which pull its lower mark down to −5.6 eV, so that isn't given as a value.", "Within 1.5 eV of the Fermi level the density of states, per eV and atom and averaged over about 0.1 eV, is highest (5.07) at the upper end of that range. Within 1.5 eV of the Fermi level it is lowest (0.024) at −0.30 eV."]}, "run_times": {"this_property": ["Our DFT code, r²SCAN single point with density of states (14 atoms, 5×5×5 k-mesh, 10×10×10 k-mesh for the density of states): 3.1 min on 16 vCPUs (AMD EPYC)."]}}